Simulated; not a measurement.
{"formula": "Zr2TiNiPd3As4", "space_group": "Pm", "property": "Bader charges", "method": {"name": "r²SCAN, with Bader's analysis of the density", "program": "our DFT code", "known_error": "In our tests on over 100 crystals, our DFT code's and VASP's mean charges of an element differed by 0.01 e in the median, and by about 0.3 e at most, in perchlorates, where our DFT code's match a calculation with all the electrons."}, "notes": ["Sites are numbered by element in the order of the structure's list, and are given only where an element's atoms differ by 0.05 e or more.", "A Bader charge is not an oxidation state: in a salt it's usually smaller, and in an alloy it also counts how the atoms share the space.", "Our own script averages the atoms' charges, and gives any maximum of the density on a bond between two like atoms of a non-metal or metalloid to those atoms.", "Electrons between the atoms, as in an electride, count as an atom's unless the density has a maximum there."], "values": {"mean_charges_e": {"Zr": 1.69, "Ti": 1.43, "Ni": -0.13, "Pd": -0.43, "As": -0.85}, "charges_of_unlike_sites_e": {"Zr1": 1.66, "Zr2": 1.72, "Pd1": -0.42, "Pd2": -0.37, "Pd3": -0.51, "As1": -0.57, "As2": -0.87, "As3": -0.99, "As4": -0.96}, "mean_basin_volumes_Å3": {"Zr": 13.8, "Ti": 10.8, "Ni": 13.3, "Pd": 18.4, "As": 20.8}}, "structure": {"cell": {"a": 6.496, "b": 3.85, "c": 7.605, "beta": 91.24}, "sites": [["Zr", "1a", 0, 0, 0], ["Zr", "1b", 0.4393, 0.5, 0.5029], ["Ti", "1a", 0.5093, 0, 0.8744], ["Ni", "1b", 0.8187, 0.5, 0.7465], ["Pd", "1a", 0.1127, 0, 0.6246], ["Pd", "1a", 0.6108, 0, 0.2555], ["Pd", "1b", 0.3299, 0.5, 0.129], ["As", "1a", 0.1926, 0, 0.3103], ["As", "1a", 0.7236, 0, 0.584], ["As", "1b", 0.222, 0.5, 0.8132], ["As", "1b", 0.7184, 0.5, 0.0488]], "relaxed_in": "r²SCAN", "starting_structure": "a calculated one from the Open Quantum Materials Database"}, "ground_state": {"method": "r²SCAN", "program": "our DFT code", "energy_above_hull_meV_per_atom": 28, "magnetic_order": "none"}, "run_times": {"this_property": ["Our DFT code, r²SCAN single point with Bader charges (11 atoms, 480 k-points): 37 s on 16 vCPUs (AMD EPYC)."]}}